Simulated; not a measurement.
{"formula": "Pt7InGe2", "space_group": "I4/mmm", "property": "Bader charges", "method": {"name": "r²SCAN, with Bader's analysis of the density", "program": "our DFT code", "known_error": "In our tests on over 100 crystals, our DFT code's and VASP's mean charges of an element differed by 0.01 e in the median, and by about 0.3 e at most, in perchlorates, where our DFT code's match a calculation with all the electrons."}, "notes": ["A Bader charge is not an oxidation state: in a salt it's usually smaller, and in an alloy it also counts how the atoms share the space.", "Our own script averages the atoms' charges, and gives any maximum of the density on a bond between two like atoms of a non-metal or metalloid to those atoms.", "Electrons between the atoms, as in an electride, count as an atom's unless the density has a maximum there.", "The values leave out spin–orbit coupling."], "structure": {"cell": {"a": 4.041, "c": 20.078}, "sites": [["Pt", "2a", 0, 0, 0], ["Pt", "4d", 0, 0.5, 0.25], ["Pt", "8g", 0, 0.5, 0.1011], ["In", "2b", 0, 0, 0.5], ["Ge", "4e", 0, 0, 0.1739]], "relaxed_in": "r²SCAN", "starting_structure": "a calculated one from the Alexandria database"}, "values": {"mean_charges_e": {"Pt": -0.41, "In": 1.16, "Ge": 0.86}, "mean_basin_volumes_Å3": {"Pt": 18.5, "In": 13.0, "Ge": 10.7}}, "ground_state": {"method": "r²SCAN", "program": "our DFT code", "energy_above_hull_meV_per_atom": 4, "magnetic_order": "none"}, "run_times": {"this_property": ["Our DFT code, r²SCAN single point with Bader charges (10 atoms, 576 k-points): 29 s on 4 vCPUs (Intel Xeon)."]}}